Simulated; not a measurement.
{"property": "adsorption energy", "adsorbate": "iPrOH", "adsorbate_name": "isopropanol", "adsorbate_formula": "C3H8O", "surface": "θ-TaN(0001), with a full layer of NH in the places of the next N", "series": ["Adsorption of water and the alcohols, ROH, on θ-TaN(0001), with a full layer of NH in the places of the next N, changing the group R", "Adsorption of iPrOH on NHx-ended nitrides, changing the nitride"], "definition": "The energy of the slab with one adsorbate, less those of the relaxed clean slab and the free adsorbate, so that a negative one means binding. It has no zero-point, thermal or spin–orbit term.", "method": "Plane-wave PAW DFT, with a dipole correction and Gaussian smearing of 0.2 eV, extrapolated to none. r²SCAN+rVV10 relaxed the slabs at a cutoff of 570 eV with a shifted 2×2 mesh, and their energies are single points with a shifted 3×3 mesh. rev-vdW-DF2 and vdW-DF2 each relaxed the lowest structure and its references again, with no search of its own (so a looser form may be lower in it) and with the slab scaled to its own lattice, at 510 eV (570 for vdW-DF2). The free adsorbate is in a box, at Γ with 0.01 eV of smearing, relaxed from a conformer that the learned potential OrbMol chose. The DFT code's cutoffs are the middle of a smooth edge, and its single points have its search for lower electronic states. The slab's runs have no spin.", "slab": "The slab was cut from the bulk crystal, with 7 atomic layers, and Ta outermost on both sides. The lowest 3 are held at the bulk's places. Its cell has 48 Ta, 48 N and 12 H, and one adsorbate on one side, which is 1.12 per nm².", "search": "The learned potential PET-MAD with D3 and another learned potential proposed poses from 240 starts and 48 further moves. DFT took a few steps in 10 trials, and went on to relax 4. The search was for the whole molecule, and didn't look for its reactions, whose products may lie much lower. Starts were put in contact, so a barrier may lie between the gas and a structure here.", "known_errors": "This sort of face wasn't checked against measurements. On others r²SCAN+rVV10 mostly bound small adsorbates too strongly, with mean errors of 23% for atoms, radicals and CO on bare metals, 31% for other molecules there and 41% on bare conducting compounds. Against the RPA on its own structures, on Cu, Ru, Mo and TiN, r²SCAN+rVV10 bound molecules more strongly by 0.42 eV on average (44%, in 38 cases), and atoms and radicals by 0.45 eV (12%, in 17). rev-vdW-DF2 did so by 21% and 13%. In 70 random cases, two searches that were at least as thorough as this one differed by over 0.05 eV in five (by up to 1.2 eV, or about 50%), and in a sixth only one of them found a minimum with the molecule whole. So a lower structure is missed in a few per cent or more. In 25 cases, 1.3 to 2 times the area moved the energy by 0.02 eV on average (1%), and 0.19 at most. On ten metallic faces two more held layers moved CO's and O's energies by 0.06 eV on average (2%), and by 0.13 at most.", "notes": ["θ-TaN has the structure of WC, and isn't the usual hexagonal phase, ε. Barrier films are mostly cubic or amorphous. The full, ordered layer is an idealised ending."], "adsorption_energy_eV": {"r²SCAN+rVV10": -0.52, "rev-vdW-DF2": -0.42, "vdW-DF2": -0.4}, "agreement": "The 3 functionals agree on the sign. They span 0.12 eV, or 23% of r²SCAN+rVV10's value.", "log10_of_the_desorption_rate_per_s": {"about": "Only an estimate, which takes the binding energy for the barrier. Its prefactor of 1e16 per second is assumed, and could be off by two or three powers of ten. Each 0.1 eV of error in the energy is about another, and r²SCAN+rVV10 mostly binds too strongly, so the true rate is probably higher, and may lie outside the range. A reaction may come first.", "150 °C": {"r²SCAN+rVV10": 10, "range_over_the_functionals": [10, 11]}, "300 °C": {"r²SCAN+rVV10": 11, "range_over_the_functionals": [11, 12]}}, "in_r²SCAN+rVV10": {"geometry": {"about": "A bond here is a distance within 0.4 Å of the sum of two covalent radii, or 0.3 Å with H.", "binding": "No atom of it is within bonding distance of the surface. It donates 1 hydrogen bond.", "hydrogen_bonds_ang": [{"adsorbate O–H···N": 2.37}], "height_of_its_lowest_O_over_the_outermost_N_ang": 2.7, "its_most_changed_bonds_free_and_adsorbed_ang": {"O–H": [[0.961, 0.972]]}, "largest_move_in_the_slab_but_for_H_ang": {"N": 0.02}, "shortest_distance_to_its_periodic_images_ang": 6.49}, "parts_of_the_energy_eV": {"straining_the_slab": 0.05, "straining_the_adsorbate": 0.01, "between_its_periodic_images_without_the_slab": 0.0, "joining_the_two_in_those_shapes": -0.58}, "rVV10's_term_within_the_whole_eV": -0.3, "bader_charges_e": {"net_on_the_adsorbate's_atoms": -0.02, "at_its_closest_bonds_before_and_after": {"adsorbate H (which had bonds to 1 O)": [0.55, 0.58], "surface N (which had bonds to 1 H and 3 Ta)": [-1.43, -1.45]}}, "dipole_of_the_free_adsorbate_debye": 1.6, "work_function_clean_and_covered_eV": [2.97, 3.17], "d_band_centre_of_the_clean_site_from_the_fermi_level_eV": {"Ta": 2.13}, "other_relaxed_structures": [{"binding": "No atom of it is within bonding distance of the surface. It donates 1 hydrogen bond and accepts 1 hydrogen bond.", "energy_from_the_same_zero_eV": -0.5}], "structure": {"about": "In Å, from the slab's nearest atom, with z along the outward normal.", "cell_ang": [[10.15, 0.0, 0.0], [-5.075, 8.79, 0.0], [0.0, 0.0, 32.0]], "adsorbate": ["C 1.11 2.90 2.41", "C 0.28 1.64 2.58", "C 1.11 0.38 2.40", "O -0.85 1.64 1.70", "H 1.58 2.93 1.42", "H 0.49 3.79 2.53", "H 1.91 2.94 3.16", "H -0.17 1.63 3.58", "H 0.49 -0.51 2.50", "H 1.58 0.36 1.41", "H 1.91 0.33 3.15", "H -0.53 1.65 0.78"], "nearest_atoms_of_the_slab": ["H 0.00 0.00 0.00", "H 0.00 3.30 0.00", "H -2.57 1.65 0.01", "H 2.63 1.65 0.01", "N 0.02 3.13 -1.00", "N 0.02 0.16 -1.00", "H 2.57 -1.31 0.01", "H 2.57 4.61 0.01", "N -2.52 1.65 -1.00", "N 2.57 1.65 -1.00", "Ta -0.82 1.64 -2.22", "N 2.56 -1.29 -1.00", "N 2.56 4.58 -1.00", "H 0.02 -2.75 0.01", "H 0.02 6.05 0.01", "H -2.51 4.57 0.00", "H -2.51 -1.27 0.00", "Ta 1.71 0.18 -2.23", "Ta 1.71 3.10 -2.23", "H 5.11 0.19 0.01", "H 5.11 3.12 0.01"]}}, "as_the_other_functionals_relaxed_it": {"rev-vdW-DF2": {"lattice_longer_by_percent": 0.3, "binding": "No atom of it is within bonding distance of the surface, and it has no ordinary hydrogen bond.", "distance_from_its_H_to_Ta_ang": 3.06}, "vdW-DF2": {"lattice_longer_by_percent": 2.7, "binding": "No atom of it is within bonding distance of the surface, and it has no ordinary hydrogen bond.", "distance_from_its_H_to_Ta_ang": 3.25}}, "orbital_levels_from_the_vacuum_eV": {"about": "An empty level within 1.2 eV of the vacuum is left out.", "r²SCAN+rVV10": {"free_adsorbate": {"highest_filled": -6.49}}}, "runs_below": "They are those on the slab with its adsorbate, and any that ran out of memory. The references' had like inputs, and are left out with their warnings. The first steps were stopped after six on purpose, which the DFT code can call a failure.", "run_times": ["relaxations with a learned potential, and not DFT (120 atoms): 27 s on one shared H100.", "search for poses with the learned potential PET-MAD-S 1.6.0 and D3 (120 atoms): 1,243 s on 16 vCPUs (AMD EPYC).", "r²SCAN+rVV10 first steps from several poses in the DFT code, 3 runs (120 atoms): 928 to 2,513 s each on 8 vCPUs (AMD EPYC, Intel Xeon).", "r²SCAN+rVV10 relaxation, 4 runs (120 atoms): 95 to 417 s each on 8 vCPUs (AMD EPYC, Intel Xeon).", "run in the DFT code that needed more memory, 2 runs: 1,282 to 1,849 s each on 8 vCPUs (AMD EPYC, Intel Xeon).", "r²SCAN+rVV10 single point (120 atoms): 598 s on 16 vCPUs (AMD EPYC).", "r²SCAN+rVV10 single point, 3 runs (120 atoms): 1,212 to 1,572 s each on 8 vCPUs (AMD EPYC, Intel Xeon).", "rev-vdW-DF2 relaxation (120 atoms): 771 s on 8 vCPUs (AMD EPYC).", "rev-vdW-DF2 single point (120 atoms): 337 s on 8 vCPUs (Intel Xeon).", "vdW-DF2 relaxation (120 atoms): 3,040 s on 8 vCPUs (Intel Xeon).", "vdW-DF2 single point (120 atoms): 265 s on 8 vCPUs (AMD EPYC)."]}